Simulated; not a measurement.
{"material": "amorphous Ge₄₁As₂₀Te₃₉", "nominal_atomic_percent": {"As": 20.0, "Ge": 41.0, "Te": 39.0}, "how_its_cells_were_made": "A learned potential (a NEP) cooled 6 melts of about 100 atoms (starting temperature 1200 K) at 0.7 K/ps, under 0.3 GPa, and another, PET-MAD, annealed them. VASP, in r²SCAN+rVV10 without spin, then relaxed each glass's atoms and volume at 0 K. The melts were cooled under a load, which was chosen to bring six trial glasses near their measured densities. So fast a quench leaves more disorder than a real glass has, and the composition may really crystallise or unmix.", "cell": "Number 6 of 6. One cell's values scatter about the glass's.", "atoms_in_the_cell": {"As": 20, "Ge": 41, "Te": 39}, "structure": {"method": "A learned potential's quench, last relaxed in r²SCAN+rVV10 by our DFT code.", "cubic_cell_side_angstrom": 14.305, "positions_angstrom": {"As": [[7.54, 2.06, 3.79], [10.17, 12.4, 12.08], [6.11, 14.28, 13.86], [13.4, 8.71, 9.65], [11.45, 6.23, 7.48], [12.31, 5.1, 0.18], [3.92, 2.75, 13.2], [8.27, 11.54, 13.38], [8.16, 9.22, 12.55], [1.37, 11.05, 10.29], [2.35, 9.53, 11.98], [2.7, 12.96, 13.65], [4.79, 1.65, 0.94], [11.43, 3.39, 1.67], [4.07, 10.97, 13.07], [10.23, 3.89, 13.86], [10.8, 2.59, 6.03], [5.43, 11.94, 11.29], [6.31, 8.71, 14.13], [12.52, 2.45, 7.87]], "Ge": [[3.86, 9.74, 7.82], [13.63, 6.16, 6.3], [1.7, 3.72, 13.94], [11.63, 4.35, 9.11], [0.69, 9.26, 4.03], [9.38, 4.18, 10.14], [9.26, 5.74, 6.31], [8.56, 11.3, 2.99], [9.75, 10.7, 0.89], [4.92, 7.87, 4.43], [0.88, 12.82, 11.97], [14.23, 3.64, 6.49], [10.12, 0.27, 6.63], [5.67, 2.89, 5.23], [13.32, 11.73, 13.26], [8.15, 4.89, 0.64], [5.44, 4.98, 6.73], [11.91, 11.82, 1.08], [5.43, 6.9, 12.68], [13.48, 4.88, 10.69], [3.95, 13.89, 5.26], [6.28, 14.18, 4.0], [12.08, 13.04, 6.35], [3.29, 0.61, 12.21], [0.53, 7.68, 7.95], [6.97, 2.8, 1.49], [6.67, 9.89, 10.74], [13.6, 3.67, 12.86], [2.66, 6.62, 8.69], [9.93, 12.31, 9.65], [3.08, 6.35, 1.71], [6.58, 12.48, 7.72], [7.8, 7.34, 1.27], [11.0, 8.34, 8.73], [13.35, 10.88, 2.88], [12.32, 1.25, 0.82], [3.85, 2.11, 8.84], [0.34, 12.99, 3.17], [13.96, 14.24, 5.21], [10.56, 8.0, 3.54], [2.24, 2.6, 6.81]], "Te": [[3.66, 12.1, 9.3], [8.6, 3.5, 7.45], [2.83, 6.35, 13.37], [5.7, 1.08, 7.18], [13.42, 2.34, 4.29], [7.0, 7.11, 6.73], [8.35, 1.24, 14.12], [11.64, 10.85, 4.97], [5.68, 1.03, 11.22], [5.03, 7.93, 10.25], [8.23, 12.99, 5.58], [13.43, 7.02, 3.81], [5.35, 4.3, 9.22], [6.34, 12.46, 1.97], [8.29, 10.39, 8.66], [6.91, 4.81, 12.6], [2.78, 12.27, 3.18], [11.58, 10.22, 11.94], [1.14, 0.85, 10.79], [9.76, 5.4, 3.78], [3.08, 5.94, 6.06], [10.88, 13.95, 2.26], [1.33, 0.07, 7.17], [0.69, 9.9, 14.12], [10.39, 8.12, 0.72], [1.31, 9.94, 6.78], [1.08, 4.71, 1.99], [1.53, 4.38, 9.69], [7.63, 8.84, 3.5], [5.19, 11.05, 5.87], [9.42, 6.83, 10.38], [0.46, 0.42, 1.14], [9.24, 0.42, 9.09], [2.99, 8.87, 2.48], [5.4, 5.66, 2.76], [3.27, 2.33, 4.29], [13.66, 7.21, 11.77], [12.39, 12.01, 8.75], [12.2, 1.48, 12.51]]}}, "density": {"method": "The volume that VASP's r²SCAN+rVV10 gave after the learned potential's quench.", "known_error": "It was about 4% under the measured density in 32 chalcogenide glasses and films.", "g_per_cm3": 5.36}, "thermal_conductivity": {"method": "Calculated by the harmonic theory of Allen and Feldman, in r²SCAN+rVV10 without spin, by our plane-wave PAW DFT code. That relaxed the cell's atoms again at its volume, to 0.003 eV/Å, and found its force constants by perturbation theory, at 300 eV and Γ. They were interpolated to 4×4×4 wavevectors. The long-ranged forces of the Born charges are left out in this cell, where the filled and empty levels at that k-point, which may be a defect's, lie within 0.5 eV, and the levels there are smeared by 0.05 eV. A mode's diffusivity sums its couplings to the others by the heat flux, and we gave that sum's delta function a Gaussian's standard deviation of 0.37 meV, which is four spacings of the lower half of the modes. The modes have Bose–Einstein statistics, and the structure is frozen at every temperature. Anharmonicity, the long free paths of sound waves, any electrons' heat and a film's interfaces are left out.", "known_error": "It usually reads low, and it failed its check on changes. For about 35 chalcogenide glasses and films at room temperature, it gave a median of about 0.75 of the measured value, and 0.6 to 1.15 for eight in ten. Most bulk selenides read about 0.7, as did Ge₂Sb₂Te₅, the best-measured film, while one laboratory's films and two Te-rich glasses mostly read high. It followed the changes among bulk Ge–Ga–Se glasses, but among like tellurides it did worse than assuming none. Other temperatures are unchecked, and many such glasses soften or crystallise below 600 K.", "at_300_k_w_per_m_k": 0.172, "along_x_y_and_z_at_300_k_w_per_m_k": [0.196, 0.167, 0.153], "by_temperature_w_per_m_k": {"100 K": 0.157, "150 K": 0.166, "200 K": 0.169, "250 K": 0.171, "300 K": 0.172, "400 K": 0.173, "500 K": 0.173, "600 K": 0.173}}, "run_times": ["r²SCAN+rVV10 relaxation, perturbation theory and Allen–Feldman sums in our DFT code (100 atoms): 920 s on 16 vCPUs (AMD EPYC)."]}